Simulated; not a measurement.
{"formula": "Nb3Pd", "space_group": "Cmmm", "property": "electric field gradients and quadrupole couplings", "method": {"name": "r²SCAN", "program": "our DFT code", "known_error": "In our tests on 74 crystals, 83 quadrupole couplings of various elements lay typically 10% from the measured ones, and within 25% four times in five, though small ones can be far off."}, "notes": ["The gradients are for atoms at rest. Vzz is the tensor's principal value of largest size. A coupling is the size of eQVzz/h, for the isotope's tabulated quadrupole moment Q (Stone, IAEA, INDC(NDS)-0833, 2021). A site's number counts its element's sites in the structure's order.", "The gradient at Pd is what is left of large parts that cancel. In our repeats of gradients over 0.3 × 10²¹ V/m² that passed our other checks, our DFT code's and VASP's sizes differed by over a quarter at 3 of 36 sites of Pd and 12 of 55 of Pt."], "caution": "Some of these results are doubtful; see the notes after them.", "values": {"sites": {"Nb1": {"Vzz_1e21_V_per_m2": -4.31, "asymmetry": 0.15, "Vzz_axis": "along c", "isotope": "93Nb", "quadrupole_coupling_size_MHz": 33.3, "highest_NQR_line_MHz": 5.55}, "Nb2": {"Vzz_1e21_V_per_m2": 3.81, "asymmetry": 0.04, "Vzz_axis": "along b", "isotope": "93Nb", "quadrupole_coupling_size_MHz": 29.5, "highest_NQR_line_MHz": 4.92}, "Pd": {"Vzz_1e21_V_per_m2": -5.16, "asymmetry": 0.29, "isotope": "105Pd", "quadrupole_coupling_size_MHz": 82.3, "highest_NQR_line_MHz": 24.3}}}, "structure": {"cell": {"a": 3.423, "b": 4.411, "c": 9.057}, "sites": [["Nb", "2a", 0, 0, 0], ["Nb", "4l", 0, 0.5, 0.2601], ["Pd", "2d", 0, 0, 0.5]], "relaxed_in": "r²SCAN", "starting_structure": "a calculated one from the Materials Project"}, "ground_state": {"method": "r²SCAN", "program": "our DFT code", "energy_above_hull_meV_per_atom": 16, "magnetic_order": "none"}, "notes_on_the_results": {"notes": ["By Löwdin's projections, Nb1's d orbitals hold 4.32 electrons, and dxy + dx²−y² − (dxz + dyz)/2 − dz² is +0.11, with z along the axis of Vzz; Nb2's d orbitals hold 4.32 electrons, and dxy + dx²−y² − (dxz + dyz)/2 − dz² is −0.17, with z along the axis of Vzz. These counts move charge from anions to cations, so they compare only between sites with like neighbours, and to about 0.03 electron. A positive imbalance makes Vzz more positive, but uneven p orbitals, which aren't counted, often outweigh it.", "At Pd, a coarser mesh of k-points may change the gradient by up to a quarter, or by 0.04 × 10²¹ V/m² where it is small.", "The remaining notes are on the crystal's structure and ground state.", "An estimate puts this formula's other structure higher. It rests on a stored DFT result in VASP's r²SCAN, shifted by a fit to the scale of our DFT code's r²SCAN. Only the shift depends on a structure that a learned potential relaxed."]}, "run_times": {"this_property": ["Our DFT code, r²SCAN single point with electric field gradients, 2 runs (4 atoms): 10 s (5,760 k-points) and 20 s (15,246 k-points) on 16 vCPUs (AMD EPYC).", "Our DFT code, r²SCAN single point (4 atoms, 3,200 k-points): 31 s on 4 vCPUs (AMD EPYC).", "Together these used 10 vCPU-minutes."]}}